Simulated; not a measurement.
{"formula": "Ba3PaTi2O9", "space_group": "P-3m1", "property": "magnetic ground state among collinear orders", "method": {"name": "r²SCAN", "program": "dft", "known_error": "On oxides and halides that come out as metals without a U in our tests, it told rightly whether a magnet has a net moment or is an antiferromagnet in 25 of 44, and gave moments to 32 of 38 that have no magnetic order. Its competing phases and elements may have used any of our builds. Put on one zero, their energies agreed within 0.13 meV per atom in nine of ten, but about one magnetic run in fifty ended in another state."}, "notes": ["The moments are spins alone, and a site's is that within a sphere whose radius is about 0.4 of its atom's shortest bond.", "The values with spin–orbit coupling rest on a further run, with no atom moved and the spins started along c. All the others leave it out.", "The polarisation is averaged over about 0.1 eV.", "Few compounds of Pa have been made, so a missing competing phase is likelier than usual.", "Without a U, r²SCAN can turn an insulating oxide or halide with moments into a metal.", "r²SCAN can give a metal moments that are too large, or that the real one lacks, and can choose the wrong order."], "caution": "Some of these results are doubtful; see the notes after them.", "structure": {"cell": {"a": 5.84, "c": 7.218}, "sites": [["Ba", "1a", 0, 0, 0], ["Ba", "2d", "1/3", "2/3", 0.3188], ["Pa", "1b", 0, 0, 0.5], ["Ti", "2d", "1/3", "2/3", 0.8504], ["O", "3e", 0.5, 0, 0], ["O", "6i", 0.1728, 0.8272, 0.678]], "relaxed_in": "r²SCAN", "starting_structure": "a calculated one from the Alexandria database"}, "values": {"magnetic_order": "ferromagnetic", "kind_of_order_is_decided_in_this_method": false, "net_moment_μB_per_formula_unit": 1.0, "magnetisation_T": 0.055, "site_moments_μB": {"Pa": 0.04, "Ti": 0.34}, "spin_polarisation_at_fermi_level_percent": 100, "whole_band_gap_of_the_insulating_spin_eV": 3.4, "with_spin_orbit": {"sizes_of_spin_moments_μB": {"Ti": 0.34}, "net_spin_moment_μB_per_formula_unit": 0.99}, "without_it_on_the_same_k_points": {"sizes_of_spin_moments_μB": {"Ti": 0.34}, "net_spin_moment_μB_per_formula_unit": 1.0}, "list_of_orders": [{"order": "parallel spins", "energy_meV_per_magnetic_atom": 0}, {"order": "spins opposed in none of the Ti–Ti pairs at 4.00 Å and all at 6.08 Å", "energy_meV_per_magnetic_atom": 5.4}, {"order": "spins opposed in 1/3 of the Ti–Ti pairs at 4.00 Å and 1/3 at 6.08 Å (0.2 μB on Ti)", "energy_meV_per_magnetic_atom": 28}, {"order": "spins opposed in 1/3 of the Ti–Ti pairs at 4.00 Å and 2/3 at 6.08 Å (0.2 μB on Ti)", "energy_meV_per_magnetic_atom": 29}]}, "ground_state": {"method": "r²SCAN", "program": "dft", "energy_above_hull_meV_per_atom": 0}, "notes_on_the_results": {"notes": ["By their coarse meshes of k-points, the list's energies can be several meV off.", "The magnetic order is undecided, since the lowest states are too close to rank with confidence. One of them has opposed spins and no net moment, and the values are for another. The pairs that O bridges at over 140° are Ti–O–Ti at 4.00 Å (180°).", "No state is clearly lower than this one, of those found from ten collinear starts. The list's distances and energies, per Ti, are from rougher runs with fewer k-points, on the structure relaxed from parallel spins. With the full k-points, and relaxed only where that promised a gain, the best other state lies 0.2 meV per Ti lower. That is so slight that parallel spins are shown by convention. The list leaves out further states, from +35 up.", "The Ti ions lie on a symmetry axis and, by a rough count from the net moment, may have their d level partly filled, and no run started from a Jahn–Teller distortion that alternates from ion to ion. So r²SCAN could have missed a gap that needs such a distortion, or an order of the orbitals or charges.", "The ground state's Fermi level lies about 0.3 eV above a gap of about 2.8 eV, with 1 electron between them for every 15 atoms. It is a half-metal, with its gap in the minority spin."]}}